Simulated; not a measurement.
{"formula": "Ba2Pt2Zn", "space_group": "Immm", "property": "electric field gradients and quadrupole couplings", "method": {"name": "r²SCAN", "program": "dft", "known_error": "These runs use's own PAW data, which differ from the ground state's."}, "notes": ["The gradients are for atoms at rest. Vzz is the tensor's principal value of largest size. A coupling is the size of eQVzz/h, for the isotope's tabulated quadrupole moment Q (Stone, IAEA, INDC(NDS)-0833, 2021).", "Spin–orbit coupling is left out, which can move the gradients at and beside Pt. In our tests it moved some heavy elements' by next to nothing, and Bi's in Bi₂Se₃ by over half.", "We haven't compared a gradient at Pt with measurement, so the known error doesn't cover it."], "caution": "Some of these results are doubtful; see the notes after them.", "values": {"sites": {"Ba": {"Vzz_1e21_V_per_m2": 9.0, "asymmetry": 0.95, "isotope": "137Ba", "quadrupole_coupling_size_MHz": 51.3, "highest_NQR_line_MHz": 29.3}, "Pt": {"Vzz_1e21_V_per_m2": 30.2, "asymmetry": 0.78, "Vzz_axis": "along c"}, "Zn": {"Vzz_1e21_V_per_m2": 9.21, "asymmetry": 0.76, "isotope": "67Zn", "quadrupole_coupling_size_MHz": 27.2, "highest_NQR_line_MHz": 7.47}}}, "structure": {"cell": {"a": 4.512, "b": 5.867, "c": 9.829}, "sites": [["Ba", "4i", 0, 0, 0.3117], ["Pt", "4g", 0, 0.2362, 0], ["Zn", "2b", 0, 0.5, 0.5]], "relaxed_in": "r²SCAN", "starting_structure": "a calculated one from the Alexandria database"}, "ground_state": {"method": "r²SCAN", "program": "dft", "energy_above_hull_meV_per_atom": 62, "magnetic_order": "none"}, "notes_on_the_results": {"notes": ["By Löwdin's projections in the DFT code, Pt's d orbitals hold 9.18 electrons, and dxy + dx²−y² − (dxz + dyz)/2 − dz² is −0.06, with z along the axis of Vzz. These counts move charge from anions to cations, so they compare only between sites with like neighbours, and to about 0.03 electron. A positive imbalance makes Vzz more positive, but uneven p orbitals, which aren't counted, often outweigh it.", "The gradient at Pt is what is left of large parts that cancel.", "At Ba and Zn, a coarser mesh of k-points may change the gradient by up to a quarter, or by 0.04 × 10²¹ V/m² where it is small.", "Where the asymmetry is near 1, Vzz's sign and axis say little."]}, "run_times": {"this_property": ["r²SCAN single point with electric field gradients (5 atoms, 3,456 k-points): 69 s on 4 vCPUs (Intel Xeon).", "r²SCAN single point with electric field gradients on a coarser k-mesh as a check (5 atoms, 1,568 k-points): 48 s on 4 vCPUs (Intel Xeon).", "r²SCAN single point (5 atoms, 800 k-points): 25 s on 4 vCPUs (Intel Xeon).", "Together these used 9.5 vCPU-minutes."]}}